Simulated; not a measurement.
{"formula": "Li8TcO6", "space_group": "R-3", "property": "effective masses", "method": {"name": "r²SCAN without spin–orbit coupling or phonons, as the bare bands' conductivity masses, averaged over each edge's carriers at 300 K", "program": "The DFT code and BoltzTraP2 26.3.1"}, "notes": ["A carrier's mass is the harmonic mean over directions.", "The distance to the next band is the least at one k-point, among the states within 0.1 eV of the edge.", "The masses are averaged over magnetic domains.", "The moments are held in their order, which a real crystal may have lost at 300 K. Another order, even of nearly the same energy, can halve or double a heavy mass.", "The remaining notes are on the crystal's structure and ground state.", "r²SCAN can choose the wrong magnetic order, or give one to a crystal that really has none."], "caution": "Some of these results are doubtful; see the notes after them.", "values": {"electron_mass_mₑ": 7.6, "electron_masses_by_direction_mₑ": {"in the ab plane": 5.6, "along c": 28}, "electron_density_of_states_mass_mₑ": 9.8, "effective_density_of_conduction_states_at_300_K_per_cm3": 7.7e+20, "distance_to_the_next_conduction_band_of_its_spin_eV": 0.02, "hole_mass_mₑ": 5.7, "hole_masses_by_direction_mₑ": {"in the ab plane": 7.3, "along c": 4.0}, "hole_density_of_states_mass_mₑ": 6.4, "effective_density_of_valence_states_at_300_K_per_cm3": 4.1e+20, "distance_to_the_next_valence_band_of_its_spin_eV": 0.05}, "structure": {"cell": {"a": 5.38, "c": 15.055}, "sites": [["Li", "6c", 0, 0, 0.3417], ["Li", "18f", 0.0164, 0.3697, 0.881], ["Tc", "3a", 0, 0, 0], ["O", "18f", 0.0105, 0.3143, 0.0799]], "relaxed_in": "r²SCAN", "starting_structure": "a calculated one from the Open Quantum Materials Database"}, "ground_state": {"method": "r²SCAN", "program": "dft", "energy_above_hull_meV_per_atom": 0, "magnetic_order": "antiferromagnetic"}, "notes_on_the_results": {"notes": ["The magnetic cell is twice as large as the crystal's primitive cell. That folds the bands, so the next band can be the same one, brought from another wavevector.", "The remaining notes are on the crystal's structure and ground state.", "Without a U, the gap in r²SCAN of a compound with moments on an open d shell can be several times too narrow."], "on_the_method": {"known_error": "We have no test on magnets or on bands as narrow as its electrons' and holes', whose masses depend strongly on the functional, and whose real carriers often hop as small polarons."}}, "run_times": {"this_property": ["r²SCAN single point with band energies, 4 runs (30 atoms, 200 k-points, spin-polarised): from 16 s (bands at 106 k-points) to 90 s (bands at 320 k-points) on 16 vCPUs, summing to 3.3 min.", "BoltzTraP2, band interpolation and Boltzmann transport (30 atoms, 12 bands, 367 irreducible k-points): 6 s on 4 vCPUs (Intel Xeon).", "Together these used 53 vCPU-minutes."]}}